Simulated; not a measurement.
{"formula": "Ba2AgO2Cl", "space_group": "R-3m", "property": "band gap", "method": {"name": "HSE06, without phonons or spin–orbit coupling, but for the values that name the coupling", "program": "dft", "known_error": "In our tests on crystals other than halides to which it gave 4 to 6 eV, HSE06 missed 14 measured band gaps by 0.4 eV on average, nearly always too narrow, and 28 edges of absorption by as much, either way."}, "notes": ["HSE06's band edges were sought on its k-mesh, at points where the ground state's bands lie at or near their edges, and where its own levels pointed to a narrower gap. So a place that symmetry doesn't fix is usually taken from those bands, and is only rough.", "Coordinates of k are in the reciprocal axes of the conventional cell."], "structure": {"cell": {"a": 4.23, "c": 29.702}, "sites": [["Ag", "3a", 0, 0, 0], ["Ba", "6c", 0, 0, 0.2416], ["O", "6c", 0, 0, 0.068], ["Cl", "3b", 0, 0, 0.5]], "relaxed_in": "r²SCAN+rVV10", "starting_structure": "a calculated one, made by putting other elements into a structure from the Materials Project or the Crystallography Open Database and relaxing it with the learned potential PET-OMat"}, "values": {"band_gap_eV": 4.03, "gap_type": "indirect, but nearly direct", "valence_top_at": "near k = (0.29, 0.28, 1.49)", "conduction_bottom_at": "zone-boundary point k = (0.5, 0, 0.5)", "least_direct_gap_eV": 4.06, "least_direct_gap_at": "zone-boundary point k = (0.5, 0, 0.5)", "band_gap_with_spin_orbit_eV": 4.02}, "ground_state": {"method": "r²SCAN+rVV10", "program": "dft", "energy_above_hull_meV_per_atom": 21, "band_gap_eV": 3.02, "magnetic_order": "none"}, "notes_on_the_results": {"notes": ["The gap with spin–orbit coupling is HSE06's, less the 0.01 eV that the coupling takes from the gap in r²SCAN on this structure."]}, "run_times": {"this_property": ["HSE06 single point with band energies (6 atoms, 49 k-points, bands at 3 k-points): 16 s on 16 vCPUs (Intel Xeon).", "r²SCAN single point, 2 runs (6 atoms): 7 s (100 k-points) and 10 s (338 k-points) on 4 vCPUs (Intel Xeon).", "r²SCAN single point with band energies, 3 runs (6 atoms, 100 k-points): from 9 s (bands at 33 k-points) to 11 s (bands at 61 k-points) on 4 vCPUs (Intel Xeon), summing to 29 s.", "r²SCAN+SOC single point with band energies (6 atoms, 100 k-points, with a search for the band edges over many further k-points): 10 s on 16 vCPUs (Intel Xeon).", "Together these used 10 vCPU-minutes.", "Of these, the runs added for a study of the band edges with spin–orbit coupling (methods run: r²SCAN, r²SCAN+SOC) used 5.7 vCPU-minutes.", "A calculation may also rest on runs that weren't added for it."]}}